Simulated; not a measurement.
{"fragment": "Ni(iPr-amd)", "formula": "NiC8H17N2", "abbreviations": {"iPr-amd": "N,N'-diisopropylacetamidinate, C8H17N2"}, "face": "NiSi(111)", "about": "Part of a network of reactions for the thermal atomic layer deposition of NiSi on itself. The slab was cut from the crystal at rev-vdW-DF2's lattice (a = 5.156, b = 3.364, c = 5.600 Å), and is 8.2 Å thick, with its lowest 57% of atoms held and Ni and Si outermost. In rev-vdW-DF2 it had the lowest surface energy, by only 1 to 3%, of 39 endings of 9 low-index faces that aren't polar, each in its smallest cell, at chemical potentials midway between those of the film's equilibria with its two neighbouring solids. In rev-vdW-DF2's tests of this slab with Cl, CO and an adatom, a finer k-mesh than the energies' moved an energy of adsorption by up to 0.01 eV (0.8%), a wider cell (where the site was the same) by 0.009 eV (0.7%), and more held layers by 0.03 eV (2.3%), where the percentages are of those energies' mean size.", "method": "Plane-wave PAW DFT. rev-vdW-DF2 made the structures and vibrations, from starts that learned potentials proposed, and r²SCAN+rVV10, optB88-vdW and RPBE are single points on those structures. optB88-vdW is close kin to rev-vdW-DF2, so their agreement shows little, and RPBE has no dispersion, so it binds large fragments too weakly. A star marks what is adsorbed. Each fragment is alone in its cell on a clean face, where a film that grows is crowded and rough. Energies are electronic, with no zero-point energy unless they say so. The slab is Ni56Si64, with its lowest 68 atoms held, in a cell of 1.54 nm² by 27.5 Å, with a dipole correction. Its k-mesh is 2×2 shifted for structures and 3×3 shifted for energies, which are extrapolated from a Gaussian smearing of 0.2 eV. Each energy had a search for lower electronic states. rev-vdW-DF2's also tested for a magnet, and the other methods have spin only where it found one. Free molecules and solids were relaxed in rev-vdW-DF2 too, in cells and meshes of their own, and each method has one cutoff for them and the slab. Atoms count as bonded within 1.22 times the sum of their covalent radii plus 0.1 Å, and hollows of different stacking aren't told apart. Wavenumbers are with the slab held still, so by the reduced mass the stretch of a bond to one of its atoms is too low, by up to about half where that atom is much the lighter.", "search": "The learned potential PET-MAD relaxed 112 starts, which were made by docking it at random sites. It then tried 96 changes to the lowest. Another learned potential relaxed 144 more starts. DFT relaxed 4 of the proposed structures.", "known_errors": ["Against 9 binding energies of H, O and small molecules on Ru, Rh and Ir, derived from measurements, the mean absolute error was 0.33 eV (29% of the mean size) in rev-vdW-DF2, 0.49 (43%) in r²SCAN+rVV10, 0.33 (29%) in optB88-vdW and 0.29 (25%) in RPBE. In rev-vdW-DF2, all of them were too strong. RPBE's error is mostly that of NH₃ and two alkanes, which it binds too weakly or not at all. In rev-vdW-DF2, 7 differences between them of over 0.2 eV (0.61 on average) were 25% off, and 100% had the right sign. So rev-vdW-DF2 missed our pass mark (0.2 eV and 25%, with differences under 50% off and 85% right in sign). Trends between faces are barely tested. No measured case had a halogen, a precursor or a large ligand, or was on Mo or a compound.", "In all 26 whole reactions that were checked against tabulated enthalpies (of metal halides, carbonyls and RuO₄), all four methods put the way from the gaseous precursor to the film too far uphill, by a mean 1.6 to 1.9 eV a molecule (47% to 57% of the mean size). Their spread doesn't show this error, and how it's shared among the steps is unknown.", "A random 75 early fragments were searched again, about three times as hard and from another seed. In rev-vdW-DF2 that found a state over 0.1 eV lower (3% of a mean formation energy) in 6 of them, by at most 0.8 eV. The larger ones among them had had about 50 to 65 starts on PET-MAD, where later ones have 112."], "first_starts_that_became_something_else_on_PET-MAD": {"Ni* + iPr-amd*": 2, "Ni(CH3CH(CH3)NC(CH3)NC(CH3)CH3)* + H*": 1}, "formation_energy_eV": {"reaction": "Ni(solid) + 8 CH4(g) + 2 NH3(g) → Ni(iPr-amd)* + 10.5 H2(g)", "rev-vdW-DF2": 4.15, "r²SCAN+rVV10": 4.86, "optB88-vdW": 3.96, "RPBE": 7.22, "range": "3.26 eV, 65% of their mean size (0.90 eV without RPBE)", "signs": "agree"}, "in_rev-vdW-DF2": {"bonded": "Ni to 2 Ni and 3 Si; N to 1 Si", "bonds_to_the_slab_Å": {"Ni1–Si(s)": [2.22, 2.27, 2.3], "Ni1–Ni(s)": [2.52, 2.75], "N18–Si(s)": [1.85]}, "own_bonds_Å": {"C2–C6": 1.51, "Ni1–N7": 1.93, "C6–N7": 1.33, "N7–C8": 1.48, "C8–C10": 1.53, "C8–C14": 1.53, "C6–N18": 1.36, "N18–C19": 1.49, "C19–C21": 1.53, "C19–C25": 1.53}, "bader_charge_e": -0.81, "bader_charges_e": {"Ni1": -0.15, "C2": 0.02, "C6": 1.0, "N7": -1.09, "C8": 0.35, "C10": 0.02, "C14": 0.01, "N18": -1.37, "C19": 0.33, "C21": 0.02, "C25": 0.02}, "work_function_eV": {"clean": 4.92, "with_it": 3.93}, "d_band_centre_of_the_bonded_atoms_when_clean_eV": -2.1, "largest_move_of_a_slab_atom_Å": 0.29, "poses_and_their_eV_above_it_on_the_structures_mesh": [["Ni to 2 Ni and 3 Si; N to 1 Si", 0.0], ["Ni to 3 Ni and 3 Si; N to 1 Si", 0.03]], "structure_Å": "Ni1 0.00 0.00 0.56; C2 0.73 -1.65 4.44; H3 1.10 -2.64 4.69; H4 -0.27 -1.55 4.90; H5 1.39 -0.91 4.91; C6 0.64 -1.43 2.95; N7 0.13 -0.31 2.46; C8 -0.24 0.78 3.40; H9 -0.20 0.39 4.43; C10 0.79 1.91 3.31; H11 1.80 1.54 3.52; H12 0.79 2.35 2.30; H13 0.55 2.70 4.03; C14 -1.67 1.27 3.18; H15 -1.94 1.97 3.98; H16 -2.38 0.44 3.17; H17 -1.76 1.80 2.22; N18 1.08 -2.39 2.09; C19 1.76 -3.64 2.54; H20 2.06 -4.11 1.59; C21 3.10 -3.39 3.25; H22 3.69 -2.66 2.69; H23 3.00 -3.03 4.29; H24 3.66 -4.34 3.28; C25 0.84 -4.67 3.19; H26 -0.06 -4.81 2.57; H27 0.52 -4.41 4.21; H28 1.37 -5.63 3.25; Ni(s) 1.53 -0.24 -1.42; Si(s) 0.77 1.83 -0.60; Si(s) -2.06 -0.25 -0.23; Ni(s) -1.60 2.08 -0.26; Si(s) 0.92 -2.06 0.28"}, "run_times": ["a search for a fragment's poses with the learned potential PET-MAD (148 atoms): 2,140 s on 16 vCPUs (Intel Xeon).", "relaxations with a learned potential, and not DFT (148 atoms): 44 s on one shared H100.", "rev-vdW-DF2 relaxation of a slab, 5 runs (120 to 148 atoms): 55 to 2,091 s each on 16 vCPUs (AMD EPYC, Intel Xeon).", "rev-vdW-DF2 single point on a slab, with a search for lower electronic states, 4 runs (120 to 148 atoms): 36 to 2,051 s each on 16 vCPUs (AMD EPYC, Intel Xeon).", "r²SCAN+rVV10 single point on a slab, with a search for lower electronic states, 2 runs (120 to 148 atoms): 214 to 317 s each on 16 vCPUs (AMD EPYC).", "optB88-vdW single point on a slab, with a search for lower electronic states, 2 runs (120 to 148 atoms): 69 to 116 s each on 16 vCPUs (AMD EPYC).", "RPBE single point on a slab, with a search for lower electronic states, 2 runs (120 to 148 atoms): 54 to 73 s each on 16 vCPUs (AMD EPYC).", "rev-vdW-DF2 force constants of an adsorbate by finite differences in the DFT code, 5 runs (148 atoms): 844 to 1,739 s each on 16 vCPUs (AMD EPYC, Intel Xeon)."]}